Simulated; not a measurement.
{"formula": "ZrSe2S", "space_group": "P2_1/m", "property": "one free layer's structure and bands, and the energy to peel it off the crystal", "method": {"name": "r²SCAN+rVV10, with HSE06 for the gap that is marked so", "program": "dft", "known_error": "In our tests its exfoliation energies lay within the wide scatter of measurements for three crystals and 35% under the one measurement for a fourth, the gaps of 11 monolayers were on average a fifth narrower than tunnelling spectra give on a substrate (which itself narrows them), and the ionisation energies of three dichalcogenides were within 0.15 eV of the usual values on a substrate, so that with the narrow gaps their affinities came out 0.4 to 0.6 eV too large, while wide-gap BN's ionisation energy was 1.5 eV too small. Those tests were all without HSE06."}, "notes": ["The layer's values leave out spin–orbit coupling.", "The shortest contact between the crystal's layers is Se–Se.", "The layer was relaxed with about 14 Å of vacuum between its images, keeping its symmetry, and wasn't tested for distortions or unstable vibrations. Its cell is converged to about 0.3% by its stress, with any steps made between relaxations in fixed cells.", "The space group and the ground state are the bulk crystal's, as are the sizes of the errors in the later notes, though their warnings about the method hold for the layer too."], "caution": "Some of these results are doubtful; see the notes after them.", "values": {"exfoliation_energy_meV_per_Å2": 20.4, "exfoliation_energy_meV_per_atom": 51, "layer_band_gap_eV": 0.98, "layer_gap_is_direct": true, "layer_valence_top_at": "Γ", "layer_conduction_bottom_at": "Γ", "layer_band_gap_hse06_eV": 1.36, "layer_ionisation_energy_eV": 5.55, "layer_electron_affinity_eV": 4.58, "layer_magnetic_order": "none", "layer_thickness_between_outermost_nuclei_Å": 6.43, "layer_strain_when_freed_percent": 0.0, "layer_spacing_in_the_crystal_Å": 9.22, "shortest_contact_between_layers_Å": 3.82}, "structure": {"free_layer": {"layer_group_in_its_standard_setting": "p2_1/m11", "cell": {"a": 3.731, "b": 5.348, "gamma": 90.0}, "columns": ["element", "x", "y", "height_Å"], "atoms": [["Zr", 0.75, 0.2476, -1.492], ["Zr", 0.25, 0.7524, 1.492], ["Se", 0.25, 0.4495, -3.217], ["Se", 0.75, 0.7476, -0.513], ["Se", 0.25, 0.2524, 0.513], ["Se", 0.75, 0.5505, 3.217], ["S", 0.25, 0.0373, -2.925], ["S", 0.75, 0.9627, 2.925]], "relaxed_in": "r²SCAN+rVV10"}, "bulk_crystal": {"cell": {"a": 5.348, "b": 3.731, "c": 9.308, "beta": 97.83}, "sites": [["Zr", "2e", 0.2093, 0.25, 0.3384], ["Se", "2e", 0.6317, 0.25, 0.8476], ["Se", "2e", 0.7345, 0.25, 0.4441], ["S", "2e", 0.0372, 0.25, 0.8178]], "relaxed_in": "r²SCAN+rVV10", "starting_structure": "a calculated one from the Open Quantum Materials Database"}}, "ground_state": {"method": "r²SCAN+rVV10", "program": "dft", "energy_above_hull_meV_per_atom": 40, "magnetic_order": "none"}, "notes_on_the_results": {"notes": ["Where the edges lie is less sure than the gap, since other valleys may come close.", "In HSE06, by the DFT code, at the same positions and without spin–orbit coupling, the layer's gap is 1.36 eV, direct or nearly so. The crystal's gap in HSE06 is 1.27 eV.", "The remaining notes are on the crystal's structure and ground state.", "The crystal lies 40 meV per atom above another structure of this formula, one from OQMD in space group P2_1/m too but with its atoms arranged differently.", "At its size, the gap in r²SCAN+rVV10 is typically 20 to 40% too narrow, by our tests, and can be under half the real one."]}, "run_times": {"this_property": ["r²SCAN+rVV10 single point, 4 runs (8 atoms): from 12 s (54 k-points, cell with vacuum) to 23 s (216 k-points) on 4 vCPUs (AMD EPYC), summing to 71 s.", "r²SCAN+rVV10 single point (8 atoms, 216 k-points): 10 s on 16 vCPUs (AMD EPYC).", "r²SCAN+rVV10 relaxation in a fixed cell, 3 runs (8 atoms, 54 k-points, cell with vacuum): from 8 s to 12 s (both of those: 5 steps) on 16 vCPUs (AMD EPYC), summing to 31 s.", "r²SCAN+rVV10 single point with band energies, 2 runs (8 atoms, 54 k-points, cell with vacuum): 8 s (bands at 30 k-points) and 17 s (bands at 99 k-points) on 16 vCPUs (AMD EPYC).", "r²SCAN+rVV10 single point with band energies (8 atoms, 54 k-points, bands at 15 k-points, cell with vacuum): 15 s on 4 vCPUs (AMD EPYC).", "HSE06 single point with band energies (8 atoms, 50 k-points, bands at 4 k-points): 32 s on 32 vCPUs (AMD EPYC).", "HSE06 single point with band energies (8 atoms, 80 k-points, bands at 2 k-points): 23 s on 16 vCPUs (AMD EPYC).", "Together these used 47 vCPU-minutes."]}}